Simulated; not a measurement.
{"material": "amorphous Fe₇₃B₂₂C₅", "nominal_atomic_percent": {"B": 22.0, "C": 5.0, "Fe": 73.0}, "how_its_cells_were_made": "The learned potential PET-OMat-S 1.0 cooled 4 melts of about 100 atoms (starting temperature 2200 to 2500 K) at 60 to 68 K/ps, with its pressure corrected to DFT's, to 45% of their starting temperature, and then to 300 K in a few ps. VASP, in r²SCAN at one k-point, with collinear spin from a ferromagnetic start, then relaxed each glass's atoms and volume at 0 K. So fast a quench leaves more disorder than a real glass has, and the composition may really crystallise or unmix.", "cell": "Number 3 of 4. One cell's values scatter about the glass's.", "atoms_in_the_cell": {"B": 22, "C": 5, "Fe": 73}, "structure": {"method": "A learned potential's quench, relaxed in r²SCAN by VASP.", "cubic_cell_side_angstrom": 10.016, "positions_angstrom": {"B": [[6.34, 0.34, 5.32], [2.86, 2.18, 2.99], [4.57, 7.35, 0.71], [5.48, 4.83, 4.23], [8.52, 6.03, 5.38], [3.89, 4.68, 8.15], [4.94, 1.73, 10.01], [1.79, 7.78, 6.54], [9.91, 6.34, 1.55], [9.19, 4.74, 9.11], [8.74, 2.15, 5.88], [9.36, 3.53, 3.09], [7.06, 8.76, 5.23], [1.55, 4.16, 5.78], [2.59, 6.23, 2.97], [7.98, 7.67, 8.22], [9.05, 0.94, 0.11], [9.51, 9.4, 3.63], [3.58, 7.72, 6.58], [5.26, 7.57, 7.18], [2.5, 5.36, 8.95], [5.52, 0.99, 8.4]], "C": [[7.22, 3.41, 1.03], [3.44, 9.12, 4.06], [2.6, 1.24, 6.91], [6.69, 3.81, 7.44], [1.87, 9.58, 1.48]], "Fe": [[1.18, 2.06, 8.16], [8.75, 6.64, 9.83], [8.64, 3.39, 7.55], [1.32, 3.12, 3.98], [1.21, 7.02, 8.46], [6.64, 6.2, 1.28], [0.76, 7.57, 3.09], [3.79, 7.04, 8.63], [5.31, 3.43, 1.06], [7.09, 7.18, 6.44], [0.9, 5.06, 2.75], [8.49, 0.17, 5.6], [9.07, 0.94, 7.87], [7.09, 1.77, 9.6], [3.41, 1.1, 1.33], [8.74, 7.88, 4.62], [5.72, 8.43, 2.11], [1.87, 0.32, 3.35], [4.95, 3.73, 6.02], [3.21, 8.26, 2.34], [9.52, 8.22, 7.05], [0.71, 9.09, 5.23], [4.36, 9.24, 7.84], [0.88, 2.58, 1.71], [4.58, 0.62, 3.78], [2.62, 6.38, 0.88], [4.83, 6.21, 5.56], [9.63, 2.82, 9.64], [0.79, 1.56, 5.93], [4.64, 5.9, 2.62], [3.12, 4.8, 4.46], [6.87, 1.93, 6.86], [1.54, 9.51, 7.9], [8.84, 4.51, 1.28], [0.82, 4.48, 7.75], [9.51, 1.52, 3.89], [0.91, 4.93, 0.2], [2.99, 4.08, 1.98], [5.27, 9.65, 0.03], [8.78, 5.71, 3.39], [9.44, 4.02, 5.18], [4.74, 3.05, 3.39], [7.0, 2.16, 4.37], [5.78, 5.52, 7.66], [0.63, 6.25, 5.54], [7.12, 4.58, 5.6], [2.87, 9.66, 5.8], [7.54, 9.69, 0.82], [1.2, 0.73, 0.04], [2.78, 7.42, 4.64], [6.81, 9.42, 7.46], [8.83, 5.85, 7.41], [8.35, 2.03, 1.84], [3.41, 1.14, 8.74], [6.92, 4.14, 2.91], [9.85, 9.98, 1.81], [2.81, 3.33, 9.69], [2.92, 3.2, 7.09], [5.98, 1.3, 1.91], [4.73, 1.17, 6.45], [7.34, 9.77, 3.38], [4.64, 5.3, 9.99], [8.43, 7.82, 2.06], [2.75, 5.72, 6.73], [7.16, 4.42, 9.39], [5.16, 3.1, 8.44], [9.18, 9.0, 9.28], [2.97, 8.85, 9.99], [6.22, 7.46, 9.2], [3.09, 2.12, 5.06], [0.81, 8.01, 0.65], [5.09, 8.6, 5.19], [6.63, 6.83, 3.94]]}}, "density": {"method": "The volume that VASP's r²SCAN gave after the learned potential's quench.", "known_error": "Against 31 measured amorphous metals it was 3% high on average, and its root-mean-square error in a change was 9%.", "g_per_cm3": 7.23}}